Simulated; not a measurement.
{"formula": "CsCu4S3", "space_group": "P4/mmm", "property": "Bader charges", "method": {"name": "r²SCAN, with Bader's analysis of the density", "program": "our DFT code", "known_error": "In our tests on over 100 crystals, our DFT code's and VASP's mean charges of an element differed by 0.01 e in the median, and by about 0.3 e at most, in perchlorates, where our DFT code's match a calculation with all the electrons."}, "notes": ["Sites are numbered by element in the order of the structure's list, and are given only where an element's atoms differ by 0.05 e or more.", "A Bader charge is not an oxidation state: in a salt it's usually smaller, and in an alloy it also counts how the atoms share the space.", "Our own script averages the atoms' charges, and gives any maximum of the density on a bond between two like atoms of a non-metal or metalloid to those atoms.", "Electrons between the atoms, as in an electride, count as an atom's unless the density has a maximum there."], "structure": {"cell": {"a": 3.952, "c": 9.67}, "sites": [["Cs", "1a", 0, 0, 0], ["Cu", "4i", 0, 0.5, 0.3525], ["S", "1b", 0, 0, 0.5], ["S", "2h", 0.5, 0.5, 0.2316]], "relaxed_in": "r²SCAN", "starting_structure": "a calculated one from the Materials Project"}, "values": {"mean_charges_e": {"Cs": 0.8, "Cu": 0.52, "S": -0.96}, "charges_of_unlike_sites_e": {"S1": -0.92, "S2": -0.98}, "mean_basin_volumes_Å3": {"Cs": 33.1, "Cu": 12.6, "S": 22.5}}, "ground_state": {"method": "r²SCAN", "program": "our DFT code", "energy_above_hull_meV_per_atom": 14, "magnetic_order": "none"}, "run_times": {"this_property": ["Our DFT code, r²SCAN single point with Bader charges (8 atoms, 588 k-points): 22 s on 4 vCPUs (AMD EPYC)."]}}